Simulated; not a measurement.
{"property": "capture of carriers at a defect's level", "host": "4H-SiC", "formula": "SiC", "space_group": "P6_3mc", "defect": "O on a site of C next to O on a site of C", "symbol": "O_C–O_C", "level": "(+2/+1)", "lies_on": "the hexagonal site of C and the hexagonal site of C", "series": ["Capture at the levels of O_C–O_C in 4H-SiC", "Capture at the (+2/+1) level of O_C in 4H-SiC, alone and with a neighbouring defect"], "method": "Every value is calculated by DFT, and not measured, in our plane-wave PAW DFT code. Each is under its method's name: the screened hybrid HSE06; DD-r²SCAN, which is r²SCAN with a share of 1/ε∞ = 0.151 of unscreened exact exchange; the middle-range hybrid HISS; or plain r²SCAN, whose gap is too narrow. The cell has 160 sites, on r²SCAN's lattice, with a shifted 2×2×2 k-mesh and smooth cutoffs centred on 510 eV (HSE06 and HISS) and 540 eV (DD-r²SCAN and r²SCAN). Each charge's start came from a search of many sites, shapes and spins in r²SCAN and HSE06, on an earlier build. HSE06 relaxed those starts. To find two states that a downhill path joins, one charge's structure is then given the other charge and relaxed. Each method relaxed both states at those spins, and followed each along the line through the minima, with closed shells kept unpolarised. Lower electronic states were searched for at both minima's structures, and not at the other points. The points take a looser SCF tolerance than the default, which moved a test's energy by under 0.2 meV. Where the carrier leaves its orbital on the defect, the difference of the two curves is extended as a straight line. Levels have Kumagai and Oba's correction (Phys. Rev. B 89, 195205), and count from that method's own band edges. The ions beyond the cell are added, as a second vibration that a point charge displaces, to the relaxation energies, Huang–Rhys factors, light, barriers and cross-sections. Cross-sections follow Alkauskas, Yan and Van de Walle (Phys. Rev. B 90, 075202), on each method's anharmonic curves. All take HSE06's electron–phonon coupling with the bands within 26 meV of the edge, uncorrected for the cell's charge, and a point charge's Sommerfeld factor at HSE06's harmonic mean mass. That analysis is by our own code. There is no spin–orbit coupling, dispersion term, vibrational entropy or narrowing of the gap by vibrations.", "lab_check": {"result": "This kind missed most of the marks that were set before it was compared with measurements. Only its levels passed. The figures are HSE06's, mostly for Si, Ge and GaN, and no gate oxide or silicon nitride was checked.", "levels": "Passed in HSE06 and DD-r²SCAN, and missed in the other two. 55 of 57 were found, and missed by 0.13 eV on average (10% of the gap), and by up to 0.67. DD-r²SCAN's missed by 0.13, HISS's by 0.18 and r²SCAN's by 0.28. Differences within a host missed by 0.14 eV, which is 90% of their mean size, though those over 0.2 eV had the right sign in 93% of pairs. The only three in oxides (Ga₂O₃ and ZnO) were all about 0.4 eV too shallow (34 to 71% of their depth). HSE06's gaps of GaN and AlN are 8% too narrow, and the other hybrids' 5 to 16% too wide. Oxides' gaps may be further off.", "relaxation_energies": "Missed. 20 were too large by 0.17 eV on average (53% of the measured mean), as an offset and not a factor, and the other hybrids' were larger still. In GaN about 0.07 eV of that comes from how the measured ones are defined. Changes within a host were good to 28%, and those over 0.1 eV had the right sign in 96% of pairs. Ten phonon energies were 37% too low, largely as they leave out the ions beyond the cell.", "light": "Missed. All 16 energies were too low, by 0.45 eV on average (17%; DD-r²SCAN's missed by 12% and HISS's by 11%) and by up to 1.3 in ZnO, though changes over 0.2 eV within a host all had the right sign. Ten widths in GaN were within 11% on average, but their order was unreliable.", "cross_sections": "Missed badly. 30 of 44 got a value. The 16 that release under three times their relaxation energy were off by a median factor of 10, and by up to 10⁵. The other 14 were off by a median factor of about 6,000, and by up to 10¹⁰ or more, nearly all too low, as were all 7 at attractive centres.", "barriers": "Missed. The cross-sections' own had a value for only 11, which missed by 0.02 eV on average, or as much as their size. Of the 16 classical barriers on the curves, 8 were under 0.1 eV, and the rest were 0.12 to 2.3 eV. So a high barrier or a small cross-section here doesn't show that the real capture is slow."}, "known_error": "A random sample, of 69 levels of 25 defects, was repeated in HSE06 in a cell about twice as large, at one k-point. In gaps over 2 eV the levels moved by 0.3% of the gap on average, the relaxation energies by 1.5% of their mean and the barriers by 5% of theirs. In narrower gaps those were 1.3%, 7% and 27%, the last mostly in a few cases. Cross-sections typically moved under twofold, but at worst by over 10⁵ (in Ge). By the later, fuller set of those repeats, about one in nine distances between the minima, and one in seven Huang–Rhys factors, moved by 10% or more. Searching 26 crossings in all coordinates changed their barriers by about 20% of their mean, and lowered 5 by over 0.1 eV. In a small cell, VASP's HSE06 repeated 172 sums of the two relaxation energies to 0.3% of their mean in the wider gaps, and to 0.5% in the narrower. In one more it ended in another electronic state, and was 55% higher. A barrier that rests on an extended curve is rough. Searching 61 defects again, with three times the random moves, found a lower state at 7 of their 183 stable charges (4%).", "definitions": "Q is the mass-weighted distance along the straight line from the higher charge's minimum (x = 0) to the lower's (x = 1). A charge's relaxation energy is its energy at the other's structure above its own minimum. Its phonon energy is from the cell's curvature along Q about that minimum, and its Huang–Rhys factor counts the phonons in its relaxation. A barrier on the curves is the least classical energy at which the two states meet, with the carrier at its band's edge. Tunnelling or a crossing off the line can make a real activation energy far lower, and a repulsive centre's field adds to it. Marcus's is (released − λ)²/4λ, for the mean relaxation energy λ, where the two are within twofold. A capture is inverted if it releases more than the final charge's relaxation energy. Light's energies are vertical ones, between the level and that band's edge. They're given where they lie in the gap and both charges keep the carrier on the defect, and don't show that it glows. A width is at half height, for a Gaussian. It takes one vibration along the line for all those in the cell, and so is narrower than they would give wherever soft and stiff ones both take part. A cross-section is for direct capture by many phonons alone, into one final structure, and is the coefficient over √(3kT/m), with the density-of-states mass. It leaves out capture through excited or hydrogen-like states, other vibrations, Auger capture and light, so a real one can be far larger. The carrier is taken to be in its band, though many oxides trap holes by themselves. A host's atom between the sites, with an empty site beside it, has sometimes just swung aside by about 1 Å, with its bonds whole. A small v is a vacancy.", "notes_with_values_in_HSE06_unless_they_name_another_method": ["Some of these results are doubtful; see the notes after them."], "band_gap_eV": {"HSE06": 3.14, "DD-r²SCAN": 3.5, "HISS": 3.68, "r²SCAN": 2.61}, "level_above_valence_band_eV": {"HSE06": 2.54, "DD-r²SCAN": 2.63, "HISS": 2.91, "r²SCAN": 2.08}, "distance_between_the_minima_u½Å": {"HSE06": 2.74, "DD-r²SCAN": 2.91, "HISS": 3.0, "r²SCAN": 2.71}, "longest_move_of_an_atom_Å": {"HSE06": 0.54, "DD-r²SCAN": 0.58, "HISS": 0.61, "r²SCAN": 0.53}, "part_of_each_relaxation_energy_from_ions_beyond_the_cell_eV": 0.09, "states": [{"charge": 2, "net_spin_μB": 0, "structure_in_HSE06": "One O lies 0.32 Å from a 4-fold site of C, with 3 Si at 1.85 to 1.86 Å. One O lies 0.70 Å from a 4-fold site of C, with 3 Si at 1.80 to 1.82 Å. Those two atoms are 2.82 Å apart. Of the host's other atoms, these have drawn together: Si–Si from 3.08 to 2.37 Å.", "relaxation_energy_eV": {"HSE06": 1.25, "DD-r²SCAN": 1.35, "HISS": 1.45, "r²SCAN": 1.2}, "phonon_energy_meV": {"HSE06": 50, "DD-r²SCAN": 51, "HISS": 53, "r²SCAN": 49}, "Huang_Rhys_factor": {"HSE06": 24.0, "DD-r²SCAN": 25.0, "HISS": 27.0, "r²SCAN": 23.0}}, {"charge": 1, "net_spin_μB": 1, "structure_in_HSE06": "One O lies 0.39 Å from a 4-fold site of C, with 3 Si at 1.81 to 1.87 Å. One O lies between the sites, with 2 Si at 1.67 to 1.71 Å. A 4-fold site of C is empty, 3.41 Å from the O and 1.05 Å from the O. Those two atoms are 2.52 Å apart. Of the host's other atoms, these have drawn together: Si–Si from 3.08 to 2.36 Å.", "relaxation_is_a_rough_one_from_an_extended_curve_in": "HSE06, DD-r²SCAN, HISS and r²SCAN", "relaxation_energy_eV": {"HSE06": 0.3, "DD-r²SCAN": 0.64, "HISS": 0.44, "r²SCAN": 0.27}, "phonon_energy_meV": {"HSE06": 25, "DD-r²SCAN": 28, "HISS": 29, "r²SCAN": 25}, "Huang_Rhys_factor": {"HSE06": 9.2, "DD-r²SCAN": 20.0, "HISS": 13.0, "r²SCAN": 7.9}}], "electron_capture": {"reaction": "O_C–O_C(+2) + e⁻ → O_C–O_C(+1)", "centre": "attractive", "energy_released_eV": {"HSE06": 0.6, "DD-r²SCAN": 0.87, "HISS": 0.77, "r²SCAN": 0.53}, "barrier_rests_on_an_extended_curve_in": "HSE06, DD-r²SCAN, HISS and r²SCAN", "barrier_on_the_curves_eV": {"HSE06": "0.0 to 0.1, by where the extension begins", "DD-r²SCAN": "0.0 to 0.3, by where the extension begins", "HISS": "0.0 to 0.2, by where the extension begins", "r²SCAN": "0.0 to 0.1, by where the extension begins"}, "absorbed_light_that_frees_the_carrier_eV": {"HSE06": 1.85, "DD-r²SCAN": 2.22, "HISS": 2.23, "r²SCAN": 1.73}, "no_cross_section": "The curves give none."}, "hole_capture": {"reaction": "O_C–O_C(+1) + h⁺ → O_C–O_C(+2)", "centre": "repulsive", "energy_released_eV": {"HSE06": 2.54, "DD-r²SCAN": 2.63, "HISS": 2.91, "r²SCAN": 2.08}, "emitted_light_eV": {"HSE06": 1.29, "DD-r²SCAN": 1.28, "HISS": 1.46, "r²SCAN": 0.87}, "its_width_at_0_K_eV": {"HSE06": 0.46, "DD-r²SCAN": 0.43, "HISS": 0.44, "r²SCAN": 0.45}, "direct_multiphonon_cross_section_at_300_K_cm²": {"HSE06": 6.6e-23, "DD-r²SCAN": 2.8e-23, "HISS": "under 1e-24", "r²SCAN": 4.1e-20}, "in_HSE06": {"coupling_eV_per_u½Å": 0.088, "coupling_taken_at": "O_C–O_C(+1)", "Sommerfeld_factor_at_300_K": 0.0028, "coefficient_at_300_K_cm³_per_s": 6e-16, "cross_section_cm²": {"150 K": 1.7e-24, "450 K": 7.3e-22}, "its_activation_energy_near_300_K_eV": 0.15}}, "agreement_between_methods": {"the_level_lies": {"in the gap's upper half": "HSE06, DD-r²SCAN, HISS and r²SCAN"}, "the_electron's_capture_is": {"inverted": "HSE06, DD-r²SCAN, HISS and r²SCAN"}, "the_hole's_capture_is": {"inverted": "HSE06, DD-r²SCAN, HISS and r²SCAN"}, "range_of_λ_among_the_hybrids_as_percent_of_its_mean": 24}, "atoms_in_HSE06": {"orbital_that_takes_the_carrier": "By Löwdin's projections at x = 0.4 and one k-point, which can make like atoms differ, it has 26% on Si2 (mostly p), 9% on Si1 (mostly p) and 6% on O2 (mostly s), and 14% on the half of the atoms that is furthest from the defect.", "bonds_and_near_distances_that_change_most_Å_from_+2_to_+1": ["Si2–O2 1.799 → 2.330", "Si1–O2 1.796 → 1.673", "Si3–O2 1.824 → 1.707", "Si9–C3 1.941 → 1.872", "Si8–C1 1.893 → 1.845", "C2–Si2 1.834 → 1.879"], "columns": "atom | place at x = 0, in Å from the defect's middle | move to x = 1, in Å | moments at x = 0 and 1, in μB | Bader charges likewise", "nearest_atoms": ["O1 | 1.40 -0.10 0.08 | 0.07 0.01 -0.01 | 0.00 0.00 | -1.70 -1.71", "O2 | -1.40 0.10 -0.08 | 0.39 0.12 0.35 | 0.00 0.07 | -1.74 -1.71", "Si1 | -1.12 -1.34 0.95 | 0.05 0.04 0.01 | 0.00 0.08 | 2.08 2.19", "Si2 | -1.84 -0.20 -1.80 | -0.12 -0.10 0.01 | 0.00 0.32 | 2.93 2.34", "Si3 | -1.85 1.64 0.79 | 0.08 0.00 0.06 | 0.00 0.01 | 2.92 2.95", "Si4 | 1.21 -0.23 -1.75 | -0.02 -0.01 0.01 | 0.00 0.01 | 2.92 2.92", "Si5 | 2.75 -1.14 0.81 | 0.01 0.01 -0.01 | 0.00 0.00 | 2.93 2.94", "Si6 | 1.21 1.59 0.81 | -0.02 0.00 -0.01 | 0.00 0.01 | 2.92 2.92", "C1 | -0.32 2.45 0.18 | 0.02 0.09 0.00 | 0.00 0.01 | -2.85 -2.86", "C2 | -1.91 1.55 -2.35 | -0.01 -0.05 0.04 | 0.00 0.02 | -2.87 -2.85", "Si7 | -3.49 -1.39 0.99 | 0.06 0.05 -0.08 | 0.00 0.05 | 2.26 2.10", "C3 | -3.40 -1.14 -2.26 | -0.09 -0.05 -0.11 | 0.00 0.06 | -2.83 -2.87", "Si8 | -0.35 4.23 0.82 | 0.01 0.04 0.00 | 0.00 0.00 | 2.87 2.88", "Si9 | -3.44 -1.15 -4.20 | -0.03 -0.02 -0.04 | 0.00 0.03 | 2.84 2.87"]}, "curves_in_HSE06": {"columns": "x | Q in u½Å | the cell's energy in eV above its own minimum, of O_C–O_C(+2) | of O_C–O_C(+1). Brackets mark a point that the curve leaves out, as one charge's electrons are changing their state there or before it, and a dash one that wasn't obtained.", "points": ["-0.85 | -2.34 | 2.628 | (2.733)", "-0.66 | -1.82 | 1.434 | (1.600)", "-0.47 | -1.28 | 0.637 | (0.835)", "-0.28 | -0.76 | 0.200 | (0.407)", "0.00 | 0.00 | 0.000 | (0.163)", "0.20 | 0.55 | 0.078 | 0.128", "0.40 | 1.10 | 0.275 | 0.107", "0.60 | 1.64 | 0.544 | 0.066", "0.80 | 2.19 | 0.847 | 0.020", "1.00 | 2.74 | 1.160 | 0.000", "1.55 | 4.24 | 2.026 | 0.216", "1.89 | 5.17 | 2.684 | 0.630", "2.27 | 6.22 | 3.684 | 1.432", "2.64 | 7.24 | 5.034 | 2.627"]}, "host_crystal": {"primitive_cell_Å": ["3.0779 0.0000 0.0000", "-1.5390 2.6655 0.0000", "0.0000 0.0000 10.0772"], "supercell_matrix": [[0, 4, 0], [2, -1, -1], [-5, -2, 0]], "nearest_image_Å": 12.3, "means_over_directions_in_r²SCAN": {"optical_permittivity": 6.64, "static_permittivity": 10.0, "mean_longitudinal_optical_phonon_meV": 121}, "masses_of_one_band_and_valley_in_HSE06": {"electron": {"density_of_states": 0.35, "harmonic_mean": 0.34}, "hole": {"density_of_states": 1.6, "harmonic_mean": 0.68}}}, "notes_on_the_results": {"notes_with_values_in_HSE06_unless_they_name_another_method": ["In O_C–O_C(+1), O has left its site.", "O_C–O_C(+1) is never the lowest charge (a negative U), by at least 0.17 eV: +2 and 0 are equal at 2.37 eV from the valence band's edge.", "In DD-r²SCAN the range of the electron's barrier includes an extension from a point at which two orbitals seem to mix, which tends to be too high.", "In DD-r²SCAN the curves leave out one or more points at or between the minima, from where the energy or slope breaks from their trend, so barriers beyond that are less sure.", "In HISS an atom moves by over 0.6 Å, so one straight vibration describes the change only roughly."]}, "run_times": ["HSE06 relaxation and search for lower electronic states in our DFT code, 3 runs (160 atoms): 24 to 34 s each on one H100.", "HSE06 in our DFT code: both charges' relaxations, the points of both curves, and the searches for lower electronic states (160 atoms): 268 s on one H100.", "HSE06 relaxation of the perfect supercell, and band edges in the primitive cell, in our DFT code (160 atoms): 17 s on one H200.", "HSE06 electron–phonon couplings with the band edges in our DFT code (160 atoms): 176 s on one H100.", "DD-r²SCAN in our DFT code: both charges' relaxations, the points of both curves, and the searches for lower electronic states (160 atoms): 313 s on one H100.", "DD-r²SCAN relaxation of the perfect supercell, and band edges in the primitive cell, in our DFT code (160 atoms): 22 s on one H200.", "HISS in our DFT code: both charges' relaxations, the points of both curves, and the searches for lower electronic states (160 atoms): 326 s on one H100.", "HISS relaxation of the perfect supercell, and band edges in the primitive cell, in our DFT code (160 atoms): 24 s on one H200.", "r²SCAN in our DFT code: both charges' relaxations, the points of both curves, and the searches for lower electronic states (160 atoms): 1,544 s on 32 vCPUs (AMD EPYC 9755).", "r²SCAN relaxation of the perfect supercell, and band edges in the primitive cell, in our DFT code (160 atoms): 27 s on 32 vCPUs (AMD EPYC)."]}